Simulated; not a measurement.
{"formula": "ScOsH5", "space_group": "Cmcm", "property": "refractive index and optical absorption", "method": {"name": "r²SCAN by independent particles, moved to HSE06's gap, without excitons, local fields, phonons or spin–orbit coupling", "program": "dft", "known_error": "In our tests on 54 crystals with direct gaps over 1.2 eV, it missed the refractive index measured below the gap by 3% on average, while Abbe numbers were about a quarter too high, and absorption near the edge was often only half the measured."}, "notes": ["If p, d or f levels of Os form a band edge, spin–orbit coupling mixes them, which can shrink the spread between polarisations.", "The onsets share the error of HSE06's gap. In our tests on 13 compounds of Ru, Rh or Os without moments, to which it gave under 2.3 eV, HSE06's gap was always wider than the measured one, by 0.35 eV on average.", "Coordinates of k are in the reciprocal axes of the conventional cell.", "The remaining notes are on the crystal's structure and ground state.", "The gap in r²SCAN is typically 20 to 30% too narrow, by our tests.", "With spin–orbit coupling a gap in r²SCAN is usually too narrow, so it needn't be nearer the real one than the gap without."], "caution": "Some of these results are doubtful; see the notes after them.", "values": {"refractive_index_at_long_wavelengths": 3.0, "electronic_permittivity": 9.02, "refractive_index_at_589_nm": 3.48, "refractive_index_at_589_nm_by_polarisation": {"along a": 3.21, "along b": 3.21, "along c": 3.95}, "birefringence_at_long_wavelengths": 0.257, "birefringence_at_589_nm": 0.742, "abbe_number": null, "onset_of_direct_absorption_at_1_per_μm_eV": 2.31, "onset_above_band_gap_eV": 0.14, "onset_of_direct_absorption_at_10_per_μm_eV": 2.39, "direct_absorption_at_589_nm_per_μm": 0, "efficiency_of_an_ideal_solar_cell_0.5_μm_thick_by_direct_absorption_percent": 15.1}, "structure": {"cell": {"a": 4.539, "b": 8.076, "c": 5.889}, "sites": [["Sc", "4c", 0, 0.3231, 0.25], ["Os", "4a", 0, 0, 0], ["H", "4c", 0, 0.8782, 0.25], ["H", "16h", 0.2237, 0.3697, 0.5628]], "relaxed_in": "r²SCAN", "starting_structure": "a guess, made by putting other elements into another crystal's structure, and relaxing or resizing it with learned potentials"}, "ground_state": {"method": "r²SCAN", "program": "dft", "energy_above_hull_meV_per_atom": 0, "magnetic_order": "none"}, "notes_on_the_results": {"notes": ["Every transition is moved up by 0.74 eV, which makes the least direct gap 2.31 eV, as in HSE06. The band gap in HSE06 is 2.18 eV, and without phonons nothing is absorbed between the two.", "The transition across r²SCAN's least direct gap, at a point near k = (0.05, 0, 0.27), is allowed: its Kane energy 2|p|²/m is 1.19 eV, as a mean over polarisations (0.02 along a, 0.00 along b and 3.6 along c).", "Some polarisation reaches 1 per μm at 2.31 eV, and at 2.51 eV all of them do, a spread of 0.19 eV. By axis, it is first reached at 2.38 eV along a, 2.51 eV along b and 2.31 eV along c.", "Up to 9 eV, the mean ε₂, smoothed by 0.1 eV, has peaks of 9.8 at 3.2 eV, 11 at 4.4 eV, 9.5 at 5.6 eV and 6.3 at 7.7 eV.", "The mean index rises by 0.4311 from 656 to 486 nm, for an Abbe number of 5.8, which doesn't count, since the crystal absorbs at or near those wavelengths.", "Sunlight (AM1.5G) offers 11.0 mA/cm² above the band gap of 2.18 eV, of which a film 500 nm thick on a mirror, with no reflection at its front, absorbs 8.7 by direct transitions. With only the radiative loss of a perfect absorber with that gap, a film's efficiency would be 15.1%.", "Spin–orbit coupling, which is left out, narrows the least direct gap by 0.15 eV, and may move the onsets by as much."]}, "run_times": {"this_property": ["HSE06 single point with band energies (14 atoms, 180 k-points, bands at 7 k-points): 14 s on 16 vCPUs (AMD EPYC).", "r²SCAN single point with independent-particle optics (14 atoms, 144 k-points, 72-point k-mesh for the optics, 83 bands, k·p interpolation between the k-points): 22 s on 4 vCPUs (AMD EPYC).", "r²SCAN single point with independent-particle optics (14 atoms, 144 k-points, 1 k-point for the optics, 38 empty bands): 6 s on 4 vCPUs (AMD EPYC).", "Together these used 5.6 vCPU-minutes."]}}